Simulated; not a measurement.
{"formula": "FrFe2Cl8", "space_group": "C2/m", "property": "electric field gradients and quadrupole couplings", "method": {"name": "r²SCAN+U+rVV10 (U = 2.5 eV on Fe)", "program": "dft", "known_error": "In our tests on 74 crystals, none a known magnet or with a U, 83 quadrupole couplings lay typically 10% from the measured ones, but small ones can be far off, and in four salts with nearly degenerate d orbitals Fe's Mössbauer splittings were mostly 1.6 to 3 times too large."}, "notes": ["The gradients are for atoms at rest. Vzz is the tensor's principal value of largest size. A coupling is the size of eQVzz/h, for the isotope's tabulated quadrupole moment Q (Stone, IAEA, INDC(NDS)-0833, 2021). A site's number counts its element's sites in the structure's order.", "We haven't compared a gradient at Fr with measurement, so the known error doesn't cover it.", "The gradients are those of the magnetic state, whose order, uneven filling of the orbitals or slight distortion can give a site a gradient or an asymmetry that the structure's symmetry forbids. Where it makes a site's atoms differ, the largest is given. An NQR line leaves out the hyperfine field of that order, which would split it.", "The values leave out spin–orbit coupling.", "The remaining notes are on the crystal's structure and ground state.", "Nearly all the compounds of Fr from which the hull is built are copies of like elements' compounds, so a missing competing phase is likelier than usual.", "r²SCAN+U+rVV10 can choose the wrong magnetic order, or give one to a crystal that really has none."], "caution": "Some of these results are doubtful; see the notes after them.", "structure": {"cell": {"a": 12.709, "b": 6.363, "c": 9.111, "beta": 112.96}, "sites": [["Fr", "2a", 0, 0, 0], ["Fe", "4i", 0.2213, 0, 0.6837], ["Cl", "4i", 0.1553, 0, 0.425], ["Cl", "4i", 0.408, 0, 0.7934], ["Cl", "8j", 0.157, 0.2644, 0.7802]], "relaxed_in": "r²SCAN+U+rVV10 (U = 2.5 eV on Fe)", "starting_structure": "a guess, made by putting other elements into another crystal's structure, with its cell estimated from like compounds, by learned potentials and a fit to DFT's volumes"}, "values": {"sites": {"Fr": {"Vzz_1e21_V_per_m2": 10.6, "asymmetry": 0.17}, "Fe": {"Vzz_1e21_V_per_m2": 4.49, "asymmetry": 0.69}, "Cl1": {"Vzz_1e21_V_per_m2": 9.23, "asymmetry": 0.28, "Vzz_axis": "towards a neighbouring Fe", "isotope": "35Cl", "quadrupole_coupling_size_MHz": 18.2, "highest_NQR_line_MHz": 9.23}, "Cl2": {"Vzz_1e21_V_per_m2": 9.42, "asymmetry": 0.29, "Vzz_axis": "towards a neighbouring Fe", "isotope": "35Cl", "quadrupole_coupling_size_MHz": 18.6, "highest_NQR_line_MHz": 9.43}, "Cl3": {"Vzz_1e21_V_per_m2": 17.6, "asymmetry": 0.29, "Vzz_axis": "at 22° to its shortest bond (to Fe)", "isotope": "35Cl", "quadrupole_coupling_size_MHz": 34.7, "highest_NQR_line_MHz": 17.6}}}, "ground_state": {"method": "r²SCAN+U+rVV10", "program": "dft", "energy_above_hull_meV_per_atom": 107, "magnetic_order": "antiferromagnetic"}, "notes_on_the_results": {"notes": ["By Löwdin's projections, Cl1's p orbital along the axis of Vzz holds 1.75 electrons, and the two across it 1.89 each on average; Cl2's p orbital along the axis of Vzz holds 1.74 electrons, and the two across it 1.90 each on average; Cl3's p orbital along the axis of Vzz holds 1.61 electrons, and the two across it 1.90 each on average. These counts move charge from anions to cations, so they compare only between sites with like neighbours, and to about 0.03 electron. In our tests such counts followed large changes of a gradient, but not always those of about 10%.", "At Fr and Fe, a coarser mesh of k-points may change the gradient by up to a quarter, or by 0.04 × 10²¹ V/m² where it is small.", "The remaining notes are on the crystal's structure and ground state.", "The crystal's relaxation moved far from the starting structure.", "The electrons with a U may settle in several states, and this is the lowest that a search found in this cell.", "The ground state's Fermi level lies about 0.5 eV below a gap of about 2.0 eV, with 2 holes between them for every 22 atoms.", "The crystal comes out as a metal with its U, which suits insulators: a U favours moments, and an order of charges or orbitals that would open a gap can be missed."]}, "run_times": {"this_property": ["r²SCAN+U+rVV10 single point with electric field gradients, 2 runs (22 atoms, spin-polarised): 1.9 min (144 k-points) and 2.6 min (288 k-points) on 16 vCPUs (Intel Xeon).", "r²SCAN+U+rVV10 single point (22 atoms, 162 k-points, spin-polarised): 2.5 min on 16 vCPUs (Intel Xeon).", "Together these used 1.9 vCPU-hours."]}}